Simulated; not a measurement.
{"formula": "Zr3Se", "space_group": "I-4", "property": "electric field gradients and quadrupole couplings", "method": {"name": "r²SCAN", "program": "dft", "known_error": "In our tests on 74 crystals, 83 quadrupole couplings of various elements lay typically 10% from the measured ones, and within 25% four times in five, though small ones can be far off."}, "notes": ["The gradients are for atoms at rest. Vzz is the tensor's principal value of largest size. A coupling is the size of eQVzz/h, for the isotope's tabulated quadrupole moment Q (Stone, IAEA, INDC(NDS)-0833, 2021). A site's number counts its element's sites in the structure's order."], "caution": "Some of these results are doubtful; see the notes after them.", "values": {"sites": {"Zr1": {"Vzz_1e21_V_per_m2": -8.73, "asymmetry": 0.51, "Vzz_axis": "at 57° to its shortest bond (to Se)", "isotope": "91Zr", "quadrupole_coupling_size_MHz": 37.2, "highest_NQR_line_MHz": 10.7}, "Zr2": {"Vzz_1e21_V_per_m2": -4.57, "asymmetry": 0.36, "Vzz_axis": "at 23° to its shortest bond (to Se)", "isotope": "91Zr", "quadrupole_coupling_size_MHz": 19.4, "highest_NQR_line_MHz": 5.69}, "Zr3": {"Vzz_1e21_V_per_m2": -6.31, "asymmetry": 0.48, "Vzz_axis": "towards a neighbouring Zr", "isotope": "91Zr", "quadrupole_coupling_size_MHz": 26.8, "highest_NQR_line_MHz": 7.73}, "Se": {"Vzz_1e21_V_per_m2": 3.34, "asymmetry": 0.81}}}, "structure": {"cell": {"a": 11.101, "c": 5.393}, "sites": [["Zr", "8g", 0.0228, 0.1374, 0.2281], ["Zr", "8g", 0.0844, 0.6041, 0.0242], ["Zr", "8g", 0.1807, 0.7171, 0.5022], ["Se", "8g", 0.0383, 0.2092, 0.7251]], "relaxed_in": "r²SCAN", "starting_structure": "a calculated one from the Alexandria database"}, "ground_state": {"method": "r²SCAN", "program": "dft", "energy_above_hull_meV_per_atom": 16, "magnetic_order": "none"}, "notes_on_the_results": {"notes": ["At Se, a coarser mesh of k-points may change the gradient by up to a quarter, or by 0.04 × 10²¹ V/m² where it is small.", "Where the asymmetry is near 1, Vzz's sign and axis say little.", "The remaining notes are on the crystal's structure and ground state.", "Another structure of this formula, one from Alexandria in space group P4_2/n, lies 11 meV per atom below the crystal."]}, "run_times": {"this_property": ["r²SCAN single point with electric field gradients, 2 runs (16 atoms): 20 s (320 k-points) and 29 s (648 k-points) on 16 vCPUs (AMD EPYC)."]}}